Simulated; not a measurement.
{"formula": "Tl3CeF7", "space_group": "Cm", "property": "electric field gradients and quadrupole couplings", "method": {"name": "r²SCAN", "program": "dft", "known_error": "In our tests on 74 crystals, 83 quadrupole couplings of various elements lay typically 10% from the measured ones, and within 25% four times in five, though small ones can be far off."}, "notes": ["The gradients are for atoms at rest. Vzz is the tensor's principal value of largest size. A site's number counts its element's sites in the structure's order.", "Spin–orbit coupling is left out, which can move the gradients at and beside Tl and Ce. In our tests it moved some heavy elements' by next to nothing, and Bi's in Bi₂Se₃ by over half.", "We haven't compared a gradient at Tl1 and Tl2 with measurement, so the known error doesn't cover it.", "The remaining notes are on the crystal's structure and ground state.", "Without spin–orbit coupling, the gap in r²SCAN of a halide of Tl or Pb is typically about 10% too narrow.", "With spin–orbit coupling a gap in r²SCAN is usually too narrow, so it needn't be nearer the real one than the gap without."], "structure": {"cell": {"a": 8.469, "b": 8.418, "c": 7.039, "beta": 118.34}, "sites": [["Tl", "2a", 0, 0, 0], ["Tl", "4b", 0.0114, 0.2478, 0.4747], ["Ce", "2a", 0.4594, 0, 0.9393], ["F", "2a", 0.1537, 0, 0.7662], ["F", "2a", 0.3745, 0, 0.1943], ["F", "2a", 0.6051, 0, 0.7441], ["F", "4b", 0.1483, 0.326, 0.1605], ["F", "4b", 0.3731, 0.2278, 0.7479]], "relaxed_in": "r²SCAN", "starting_structure": "a calculated one from the Alexandria database"}, "values": {"sites": {"Tl1": {"Vzz_1e21_V_per_m2": -6.59, "asymmetry": 0.32}, "Tl2": {"Vzz_1e21_V_per_m2": -5.25, "asymmetry": 0.2}, "Ce": {"Vzz_1e21_V_per_m2": 2.56, "asymmetry": 0.67, "Vzz_axis": "at 80° to its shortest bond (to F)"}, "F1": {"Vzz_1e21_V_per_m2": 2.62, "asymmetry": 0.74}, "F2": {"Vzz_1e21_V_per_m2": 2.5, "asymmetry": 0.27}, "F3": {"Vzz_1e21_V_per_m2": 2.11, "asymmetry": 0.28}, "F4": {"Vzz_1e21_V_per_m2": 2.62, "asymmetry": 0.6}, "F5": {"Vzz_1e21_V_per_m2": 2.27, "asymmetry": 0.74}}}, "ground_state": {"method": "r²SCAN", "program": "dft", "energy_above_hull_meV_per_atom": 0, "magnetic_order": "none"}, "run_times": {"this_property": ["r²SCAN single point with electric field gradients (11 atoms, 175 k-points): 50 s on 4 vCPUs (Intel Xeon)."]}}